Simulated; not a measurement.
{"step": "NiCp(NO)* → Ni(NO)* + (Cp)*", "covered_by": "(Cp)*, 5 in the cell, or 3.0 a nm²", "abbreviations": {"Cp": "cyclopentadienyl, C5H5"}, "face": "NiAl(110)", "about": "Part of a network of reactions for the thermal atomic layer deposition of NiAl on itself. The slab was cut from the crystal at rev-vdW-DF2's lattice (a = 2.881 Å), and is 6.2 Å thick, with its lowest 50% of atoms held and Al and Ni outermost. In rev-vdW-DF2 it had the lowest surface energy of 8 endings of 5 low-index faces that aren't polar, each in its smallest cell, at chemical potentials midway between those of the film's equilibria with its two neighbouring solids. In rev-vdW-DF2's tests of this slab with Cl, CO and an adatom, a finer k-mesh than the energies' moved an energy of adsorption by up to 0.02 eV (1.2%), a wider cell (where the site was the same) by 0.01 eV (1.1%), and more held layers by 0.04 eV (2.9%), where the percentages are of those energies' mean size.", "method": "Plane-wave PAW DFT in our DFT code. rev-vdW-DF2 made the structures and vibrations, from starts that learned potentials proposed, and r²SCAN+rVV10, optB88-vdW and RPBE are single points on those structures. optB88-vdW is close kin to rev-vdW-DF2, so their agreement shows little. RPBE has no dispersion, so it binds large fragments too weakly, to the slab and to each other. A star marks what is adsorbed. Energies are electronic, with no zero-point energy unless they say so. PET-MAD ran with D3 dispersion. The slab is Al56Ni56, with its lowest 56 atoms held, in a cell of 1.64 nm² by 25 Å, with a dipole correction. Its k-mesh is 2×2 shifted for structures and 3×3 for energies, which are extrapolated from a Gaussian smearing of 0.2 eV. Each energy had a search for lower electronic states. rev-vdW-DF2's also tested for a magnet, and the other methods have spin only where it found one. In a bond or a structure the slab's atoms are marked (s) and the layer's (l), and z is from the slab's highest atom under the layer alone. Atoms count as bonded within 1.22 times the sum of their covalent radii plus 0.1 Å, and hollows of different stacking aren't told apart. Wavenumbers are with the slab held still, so by the reduced mass the stretch of a bond to one of its atoms is too low, by up to about half where that atom is much the lighter. The layer is held still too, so the stretch of a heavy atom's bond to one of its light atoms can be several times too low. The layer's copies are spectators, and whatever the equation names is added to them. Every structure has that same count, which stay whole on the slab but are arranged anew, and its energy is taken against the layer alone, as its own search arranged it, which needn't be the lowest way. What is added can squeeze the spectators into the rest of a small cell, which can cost more than on a wide face at this coverage. Only a metal atom that is added, bare or in a complex, may bond to spectators, and not if one of its ligands is their like. Any other bond to one counts as another species, and so as another step. Whether such a layer would form, or last at a process's temperature, isn't tested here. Each reactant and product is at its lowest found, in a cell of its own with the whole layer. But NiCp(NO)* was sought by landing the free molecule, so a lower form may lie behind a barrier. A path may pass through such a form, and the values still count from the given one.", "the_layer_alone_in_rev-vdW-DF2": {"copies_by_their_bonds": {"C to 1 Al; C to 1 Al and 1 Ni (×2); C to 1 Ni (×2)": 1, "C to 1 Al; C to 1 Al and 1 Ni; C to 1 Ni (×3)": 1, "C to 1 Ni": 1, "C to 1 Al (×2); C to 1 Ni": 1, "C to 1 Al; C to 1 Ni": 1}}, "search": "The learned potential PET-MAD began 64 scans, tried tops in 160 further arrangements of the spectators, and refined the lowest. DFT tried 5 of its lowest paths, and a lower one may exist. Moves between sites, of the spectators too, are taken to be faster than the step.", "known_errors": ["Against 15 barriers of small molecules on Ru, Rh, Ir and NiAl, derived from measurements (three are those of functionals that match molecular beams, one of them RPBE), the mean absolute error was 0.41 eV (46% of the mean size) in rev-vdW-DF2, 0.50 (55%) in r²SCAN+rVV10, 0.35 (39%) in optB88-vdW and 0.16 (18%) in RPBE. On average rev-vdW-DF2 put the 7 from the gas 0.56 eV (77%) too low, the 5 splittings on the surface 0.29 eV (31%) too low and the 3 recombinations 0.28 eV (22%) too high. In rev-vdW-DF2, 29 differences between them of over 0.2 eV (0.87 on average) were 58% off, and 86% had the right sign. So rev-vdW-DF2 missed our pass mark (0.2 eV and 25%, with differences under 50% off and 85% right in sign). RPBE met it. Trends between faces are barely tested. No measured case had a halogen, a precursor or a large ligand, or was on Mo or a silicide.", "In all 26 whole reactions that were checked against tabulated enthalpies (of metal halides, carbonyls and RuO₄), all four methods put the way from the gaseous precursor to the film too far uphill, by a mean 1.6 to 1.9 eV a molecule (47% to 57% of the mean size). Their spread doesn't show this error, and how it's shared among the steps is unknown.", "That check is of clean faces. Among spectators only two values were checked, water's binding among O on Ru and CO's barrier to burning among O on Rh (with 0.44 of a layer, against the measured 0.5), and the mean absolute error was 0.18 eV (20% of the mean size) in rev-vdW-DF2, 0.33 (37%) in r²SCAN+rVV10, 0.18 (21%) in optB88-vdW and 0.27 (30%) in RPBE. These are too few for a pass.", "A lower arrangement may exist. A fragment that is no step's reactant has seldom had such a start.", "Of 161 random states and tops on covered faces, a search twice as long from another seed found one lower by over 0.1 eV for 29 (18%), by 1.12 eV at most, and only a higher one for 25. It found one for 1 of the 2 that had none.", "In 14 random cases with no spin in the narrower cells, VASP's r²SCAN+rVV10 gave the saddles' heights over their two ends within 0.008 eV of this program's on average (1.0% of their mean size), and 0.04 eV at worst."], "outcome": "On the lowest proposed path DFT couldn't converge this step's saddle, so the barrier is only an estimate, which may be too high or too low. The top is no stationary point: DFT relaxed it with its reacting coordinates held where PET-MAD's path was highest, and with springs on any other bond within the adsorbate that was about to part. Its distances from the slab were held too, as a first relaxation slid away from that point or was otherwise unsound. ", "top_above_the_reactants_eV": {"clean": {"rev-vdW-DF2": 1.62, "r²SCAN+rVV10": 1.82, "optB88-vdW": 1.64, "RPBE": 1.98}}, "top_above_the_free_molecule_eV": {"clean": {"rev-vdW-DF2": -0.48, "r²SCAN+rVV10": -0.69, "optB88-vdW": -0.59, "RPBE": 1.4}}, "in_rev-vdW-DF2": {"apart": {"NiCp(NO)*": "Ni to 1 Al and 2 Ni; N to 2 Al and 1 Ni; O to 1 Al"}, "at_the_top": {"bonds_to_the_slab_Å": {"Ni1–Ni(s)": [2.39, 2.43], "Ni1–Al(s)": [2.53, 2.78], "N12–Al(s)": [1.9, 2.34], "N12–Ni(s)": [1.93], "O13–Al(s)": [1.84]}, "own_bonds_Å": {"C2–C4": 1.43, "C4–C6": 1.41, "C6–C8": 1.44, "C2–C10": 1.41, "C8–C10": 1.41, "Ni1–N12": 1.8, "N12–O13": 1.43}, "bader_charge_e": -2.18, "bader_charges_e": {"Ni1": 0.05, "C2": -0.07, "C4": -0.08, "C6": -0.11, "C8": -0.11, "C10": -0.08, "N12": -0.9, "O13": -0.87}, "work_function_eV": {"the_layer_alone": 3.87, "with_it": 4.48}, "wavenumbers_cm-1": "73i 38i 46 60 77 103 108 144 160 177 357 377 441 564 580 597 647 655 698 749 770 805 820 833 963 980 997 1011 1116 1228 1243 1252 1395 1429 3096 3104 3119 3132 3140", "to_the_nearest_spectators_Å": ["H9–H(l) 2.01", "O13–H(l) 2.21", "C6–H(l) 2.57"]}}, "notes": ["Some of the clean face's values are from a cell of another width.", "In RPBE the reactant lies above the free molecule at this structure, so barriers and rates from that state mean little there."], "run_times": ["a search for a fragment's layers with the learned potential PET-MAD (212 atoms): 7,617 s on 16 vCPUs (AMD EPYC).", "anneals by molecular dynamics, and relaxations with a learned potential, and not DFT (162 atoms): 103 s on one shared H100.", "relaxations with a learned potential, and not DFT (162 atoms): 2 s on one shared H100.", "rev-vdW-DF2 relaxation of a slab in our DFT code, 4 runs (162 atoms): 268 to 439 s each on 16 vCPUs (AMD EPYC).", "rev-vdW-DF2 single point on a slab in our DFT code, with a search for lower electronic states, 3 runs (162 to 175 atoms): 40 to 1,604 s each on 16 vCPUs (AMD EPYC, Intel Xeon).", "a search for a fragment's poses with the learned potential PET-MAD (125 atoms): 1,321 s on 16 vCPUs (AMD EPYC).", "a search for a step's saddles with the learned potential PET-MAD, 2 runs (125 to 175 atoms): 4,390 to 6,443 s each on 16 vCPUs (AMD EPYC, Intel Xeon).", "a search for a fragment's poses among spectators with the learned potential PET-MAD (175 atoms): 3,491 s on 16 vCPUs (Intel Xeon).", "rev-vdW-DF2 search for a saddle and its ends in our DFT code, with the learned potential PET-MAD choosing the steps, 2 runs (175 atoms): 5,123 to 14,690 s each on 16 vCPUs (Intel Xeon).", "r²SCAN+rVV10 single point on a slab in our DFT code, with a search for lower electronic states, 2 runs (162 to 175 atoms): 246 to 1,103 s each on 16 vCPUs (AMD EPYC, Intel Xeon).", "optB88-vdW single point on a slab in our DFT code, with a search for lower electronic states, 2 runs (162 to 175 atoms): 82 to 168 s each on 16 vCPUs (AMD EPYC, Intel Xeon).", "RPBE single point on a slab in our DFT code, with a search for lower electronic states, 2 runs (162 to 175 atoms): 63 to 196 s each on 16 vCPUs (AMD EPYC, Intel Xeon).", "rev-vdW-DF2 relaxation of a held top in our DFT code, with the learned potential PET-MAD choosing the steps (175 atoms): 218 s on 16 vCPUs (AMD EPYC).", "rev-vdW-DF2 force constants of an adsorbate by finite differences in our DFT code, 3 runs (175 atoms): 1,648 to 2,564 s each on 16 vCPUs (AMD EPYC, Intel Xeon)."]}